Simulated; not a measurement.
{"formula": "HgCd2SeS2", "space_group": "Cmc2_1", "property": "point defect", "of": {"defect": "Hg on Cd's site"}, "method": {"name": "r²SCAN+rVV10 supercell at one k-point, searched from several starting structures in PBEsol, corrected for its size, and set against HSE06's band edges", "program": "VASP 6.6.1, with our DFT code for the band edges and the permittivity, and pydefect 0.10.1 for the correction"}, "notes": ["Charges from +2 to −2 were calculated, in a supercell of 48 atoms whose images lie 10.0 Å apart. There, at one mean-value k-point, away from Γ, VASP relaxed 17 defect structures with PBEsol, and then, with r²SCAN+rVV10, the best at each charge that the defect held. A relaxation stops, often at its first step in the second functional, once it is predicted to gain under 4 meV more in the first or 8 meV in the second, and that gain is counted. One that runs out of steps may have up to 50 meV left. The size correction (after Kumagai and Oba) uses a static permittivity of 11.2 to 13.3 by axis.", "An electron that might trap itself beside it wasn't sought. Only the nearest neighbours are listed, so longer bonds may be left out.", "The remaining notes are on the crystal's structure and ground state.", "Without spin–orbit coupling, a narrow gap in r²SCAN+rVV10 of a compound of Sb, Te, Hg or Tl can be too wide as well as too narrow."], "values": {"host_band_gap_eV": 1.39, "stable_charges": [0], "transition_levels": [], "formation_energy_with_fermi_level_at_valence_band_top_eV": {"+2": 0.53, "0": 0.05}, "formation_energy_with_fermi_level_in_mid_gap_eV": 0.05, "growth_for_these_energies": {"favours_the_defect": "most", "chemical_potentials_from_elements_at_0_K_eV": {"Hg": 0.0, "Cd": -1.09}, "in_equilibrium_with": ["the phases into which the crystal would decompose, in its place", "solid CdS from the Materials Project", "solid HgS from the Materials Project"]}, "opposite_growth": {"chemical_potentials_from_elements_at_0_K_eV": {"Hg": 0.0, "Cd": -0.95}, "in_equilibrium_with": ["the phases into which the crystal would decompose, in its place", "solid HgSe from the Materials Project", "solid CdSe from the Materials Project"], "adds_to_formation_energy_eV": 0.14}}, "structure": {"cell": {"a": 12.623, "b": 7.278, "c": 6.87}, "sites": [["Hg", "4a", 0, 0.1774, 0], ["Cd", "8b", 0.1722, 0.3383, 0.4831], ["Se", "4a", 0, 0.1718, 0.6115], ["S", "8b", 0.1696, 0.3363, 0.114]], "relaxed_in": "r²SCAN+rVV10", "starting_structure": "a calculated one from the Alexandria database"}, "ground_state": {"method": "r²SCAN+rVV10", "program": "our DFT code", "energy_above_hull_meV_per_atom": 29, "magnetic_order": "none"}, "notes_on_the_results": {"notes": ["Aligned by the mean electrostatic potential, HSE06's valence-band top lies 0.32 eV below r²SCAN+rVV10's, and its conduction-band bottom 0.27 eV above r²SCAN+rVV10's, whose gap is 0.80 eV with the supercell's settings. These values leave out spin–orbit coupling, which narrows the ground state's gap by 0.03 eV. Unless it is said below, a deep level stays put while those edges move, so its depth changes by that edge's shift.", "The defect is neutral at every Fermi level, with no level in the gap. No positive state was found to be stable in the gap (though the crossing (+2/0) lies only 0.24 eV inside the valence band).", "At a charge of 0, it has 3 S at 2.56 Å and 1 Se at 2.64 Å, where Cd had 3 S at 2.53 Å and 1 Se at 2.64 Å.", "At a charge of +2 it or the atoms near it can rearrange, but the best such structure that was found misses being stable by 0.48 eV where it comes nearest: it has 2 S at 2.38 to 2.89 Å and 1 Se at 2.48 Å, where Cd had 3 S at 2.53 Å and 1 Se at 2.64 Å (of which 1 S is now 2.98 Å away), and lies 1.2 Å off the site, and 2 S atoms have moved 1.0 Å towards the defect's site, and two S have formed a bond of 2.12 Å.", "These energies put the crystal 29 meV per atom above its competing phases of other formulas, which is within the functional's error, so it is taken as level with them, which narrows the chemical potentials' range or fixes them."], "on_the_method": {"known_error": "This sort of defect wasn't checked systematically, but donors' levels deeper than 0.1 eV were 0.4 eV from measured ones on average, and anion vacancies' 0.6 eV; formation energies were 0.5 eV off for Schottky and Frenkel pairs, nearly all in halides, and a like calculation of neutral oxygen vacancies was 0.8 eV off."}}, "run_times": {"this_property": ["Our DFT code, r²SCAN single point, 2 runs (12 atoms): 14 s (36 k-points) and 27 s (120 k-points) on 4 vCPUs (AMD EPYC).", "Our DFT code, r²SCAN single point with band energies (12 atoms, 72 k-points, bands at 84 k-points): 18 s on 16 vCPUs (AMD EPYC).", "Our DFT code, r²SCAN single point with band energies (12 atoms, 72 k-points, bands at 4 k-points): 24 s on 4 vCPUs (AMD EPYC).", "Our DFT code, HSE06 single point (12 atoms, 60 k-points): 1.8 min on 16 vCPUs (AMD EPYC).", "Our DFT code, r²SCAN single point with band energies (12 atoms, 64 k-points, bands at 4 k-points): 17 s on 4 vCPUs (AMD EPYC).", "Our DFT code, r²SCAN DFPT Γ-point phonons, permittivity and Born charges with their ground state (12 atoms, 72 k-points, further k-points of its own for the field's response): 1.8 min on 16 vCPUs (AMD EPYC).", "pydefect, finite-size charge corrections, 14 runs: 2 to 3 s each on 4 vCPUs (Intel Xeon), summing to 29 s.", "Its runs, timed or not, include those on the perfect crystal, and any on an element, but not those behind its hull of competing phases."]}}